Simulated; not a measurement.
{"formula": "NiCr2S4", "space_group": "Fd-3m", "property": "orbital make-up of the electronic states", "method": {"name": "r²SCAN, with Löwdin's projections of the states", "program": "our DFT code", "known_error": "In our tests on 61 crystals, our DFT code and VASP agreed within 0.05 eV on a centre and 1 point on a share nine times in ten, but another choice of orbitals often changes a share by 10 to 60% of itself, and typically moves a centre by 0.1 eV, or by 0.3 for an early metal's d and 0.7 for a metal's p."}, "notes": ["Our DFT code projects the states on free atoms' orbitals, made orthogonal by Löwdin's method, and our own script averages over energy, so counts and shares are approximate.", "A shell's centre is the mean energy of the middle 80% of its filled states, over all its element's atoms, and its marks are the means around their 10% and 90% points. Its count includes its share of the bonds, so a formally empty shell has one too.", "Energies are from the Fermi level, and states are counted down to −12 eV, or −17 for Cr 3d and S 3p. A shell may have gaps between its marks, so its centre is a mean and needn't be a level. Weight in a distant band can pull a mark far out, and the centre too.", "Densities of states are of both spins, and are converged to about 5%, except beside narrow peaks and in dips. Those at the Fermi level are averaged over about 0.1 eV, so beside a steep edge they take in its tail.", "The rest of the states lies in shells that aren't named, such as most elements' outer s, or in no orbital, as between the atoms. Most metals' empty p shells aren't projected on, so their neighbours' counts and shares take in part of that weight.", "The remaining notes are on the crystal's structure and ground state.", "Without a U, r²SCAN can turn an insulating sulfide or selenide with moments into a metal, as r²SCAN did GaV₄S₈ in our tests, though most such metals had no gap in HSE06 either.", "r²SCAN can give a metal moments that are too large, or that the real one lacks, and can choose the wrong order."], "caution": "The crystal's structure or ground state is in some doubt; see the notes after the results.", "structure": {"origin_choice": 2, "cell": {"a": 9.797}, "sites": [["Ni", "8a", 0.125, 0.125, 0.125], ["Cr", "16d", 0.5, 0.5, 0.5], ["S", "32e", 0.2562, 0.2562, 0.2562]], "relaxed_in": "r²SCAN", "starting_structure": "a calculated one from the Alexandria database"}, "values": {"filled_shells": {"Ni 3d": {"electrons_per_atom": 8.6, "centre_eV": -2.29, "lower_mark_eV": -4.5, "upper_mark_eV": -0.6}, "Cr 3d": {"electrons_per_atom": 4.7, "centre_eV": -2.46, "lower_mark_eV": -5.9, "upper_mark_eV": -1.0}, "S 3p": {"electrons_per_atom": 4.7, "centre_eV": -3.65, "lower_mark_eV": -5.6, "upper_mark_eV": -1.3}}, "states_at_the_fermi_level_per_eV_per_atom": 0.62, "mean_states_per_eV_per_atom_in_ranges_from_the_fermi_level": {"−1.5 to 0 eV": 0.78, "−0.3 to 0 eV": 0.52, "0 to 0.3 eV": 0.44, "0 to 1.5 eV": 0.21}, "shares_at_the_fermi_level_percent": {"Ni 3d": 53, "S 3p": 21, "Cr 3d": 18, "the rest": 8}, "states_at_the_fermi_level_per_eV_per_atom_of_its_element": {"Ni 3d": 2.3, "Cr 3d": 0.39, "S 3p": 0.22}}, "ground_state": {"method": "r²SCAN", "program": "our DFT code", "energy_above_hull_meV_per_atom": 11, "magnetic_order": "ferrimagnetic"}, "notes_on_the_results": {"notes": ["Within 1.5 eV of the Fermi level the density of states, per eV and atom and averaged over about 0.1 eV, is highest (1.60) at −1.25 eV. It stays above half of that from −2.18 to −1.02 eV, which reaches beyond those 1.5 eV. Within 1.5 eV of the Fermi level it is lowest (0.036) at +1.10 eV.", "The remaining notes are on the crystal's structure and ground state.", "The crystal lies 11 meV per atom above another structure of this formula, one from our own calculations in space group I4_1md."]}, "run_times": {"this_property": ["Our DFT code, r²SCAN single point with density of states (14 atoms, 7×7×7 k-mesh, 12×12×12 k-mesh for the density of states, spin-polarised): 32 s on 16 vCPUs (Intel Xeon)."]}}